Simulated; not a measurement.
{"formula": "Cs2HgTaBr6", "space_group": "Pmmn", "property": "electric field gradients and quadrupole couplings", "method": {"name": "r²SCAN+rVV10", "program": "dft", "known_error": "These runs use the DFT code's usual PAW data, as the ground state did."}, "notes": ["The gradients are for atoms at rest. Vzz is the tensor's principal value of largest size. A coupling is the size of eQVzz/h, for the isotope's tabulated quadrupole moment Q (Stone, IAEA, INDC(NDS)-0833, 2021). A site's number counts its element's sites in the structure's order.", "Spin–orbit coupling is left out, which can move the gradients at and beside Hg and Ta. In our tests it moved some heavy elements' by next to nothing, and Bi's in Bi₂Se₃ by over half.", "We haven't compared a gradient at Hg with measurement, so the known error doesn't cover it.", "The gradients are those of the magnetic state, whose order, uneven filling of the orbitals or slight distortion can give a site a gradient or an asymmetry that the structure's symmetry forbids. Where it makes a site's atoms differ, the largest is given. An NQR line leaves out the hyperfine field of that order, which would split it.", "The remaining notes are on the crystal's structure and ground state.", "Without a U, the gap in r²SCAN+rVV10 of a compound with moments on an open d shell can be several times too narrow.", "The magnetic orders were compared without spin–orbit coupling, which is strong on Ta, and can change which is lowest.", "r²SCAN+rVV10 can choose the wrong magnetic order, or give one to a crystal that really has none."], "caution": "The crystal's structure or ground state is in some doubt; see the notes after the results.", "values": {"sites": {"Cs": {"Vzz_1e21_V_per_m2": 4.96, "asymmetry": 0.27, "isotope": "133Cs", "quadrupole_coupling_size_MHz": 0.411, "highest_NQR_line_MHz": 0.087}, "Hg": {"Vzz_1e21_V_per_m2": 3.39, "asymmetry": 0.1, "Vzz_axis": "along a", "isotope": "201Hg", "quadrupole_coupling_size_MHz": 31.7, "highest_NQR_line_MHz": 15.9}, "Ta": {"Vzz_1e21_V_per_m2": 26.5, "asymmetry": 0.08, "isotope": "181Ta", "quadrupole_coupling_size_MHz": 2031, "highest_NQR_line_MHz": 435}, "Br1": {"Vzz_1e21_V_per_m2": 19.0, "asymmetry": 0.32, "isotope": "79Br", "quadrupole_coupling_size_MHz": 142, "highest_NQR_line_MHz": 72.3}, "Br2": {"Vzz_1e21_V_per_m2": 18.4, "asymmetry": 0.22, "isotope": "79Br", "quadrupole_coupling_size_MHz": 137, "highest_NQR_line_MHz": 69.3}, "Br3": {"Vzz_1e21_V_per_m2": 17.9, "asymmetry": 0.25, "isotope": "79Br", "quadrupole_coupling_size_MHz": 133, "highest_NQR_line_MHz": 67.3}}}, "structure": {"origin_choice": 2, "cell": {"a": 7.424, "b": 11.367, "c": 9.622}, "sites": [["Cs", "4e", 0.25, 0.0082, 0.1968], ["Hg", "2a", 0.25, 0.25, 0.6717], ["Ta", "2b", 0.25, 0.75, 0.8168], ["Br", "4e", 0.25, 0.5227, 0.8211], ["Br", "4f", 0.5078, 0.25, 0.371], ["Br", "4f", 0.5084, 0.25, 0.9899]], "relaxed_in": "r²SCAN+rVV10", "starting_structure": "a calculated one from the Alexandria database"}, "ground_state": {"method": "r²SCAN+rVV10", "program": "dft", "energy_above_hull_meV_per_atom": 114, "magnetic_order": "antiferromagnetic", "kind_of_order_is_decided_in_this_method": false}, "notes_on_the_results": {"notes": ["The remaining notes are on the crystal's structure and ground state.", "The magnetic order is undecided, since the lowest states are too close to rank with confidence. The spins lie 7.4 Å or more apart and hardly couple, so they would be paramagnetic at all but the lowest temperatures.", "The gap depends on the order: in r²SCAN+rVV10 and on the same k-points, another state, with a net moment of 1.0 μB per formula unit, has a gap that is 0.23 eV narrower."]}, "run_times": {"this_property": ["r²SCAN+rVV10 single point with electric field gradients (40 atoms, 32 k-points, spin-polarised): 2.0 min on 16 vCPUs (Intel Xeon)."]}}